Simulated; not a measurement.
{"formula": "HfVAl", "space_group": "Cmcm", "property": "plasma frequency and Fermi velocity", "method": {"name": "r²SCAN", "program": "The DFT code and BoltzTraP2 26.3.1", "known_error": "In our tests on 28 metals, its plasma frequencies missed the measured ones by 13% in the median and were mostly too high, most of all in the magnets Fe and FeSn, at 1.7 and 2.6 times the measured."}, "notes": ["BoltzTraP2 interpolated the bands from 726 irreducible k-points. The sums over the Fermi surface are at 300 K, without spin–orbit coupling. The plasma frequency is Drude's, unscreened. All electrons are taken to have one mean free path λ, which isn't calculated. Correlations that make electrons heavier are left out.", "These are the figures of the magnetic order that is given, and can change much with that order.", "The remaining notes are on the crystal's structure and ground state.", "r²SCAN can give a metal moments that are too large, or that the real one lacks, and can choose the wrong order."], "structure": {"cell": {"a": 3.277, "b": 13.912, "c": 4.522}, "sites": [["Hf", "4c", 0, 0.0768, 0.25], ["V", "4c", 0, 0.7384, 0.25], ["Al", "4c", 0, 0.3868, 0.25]], "relaxed_in": "r²SCAN", "starting_structure": "a calculated one from the Alexandria database"}, "values": {"plasma_frequency_eV": 2.66, "rms_fermi_velocity_1e5_m_per_s": 2.85, "resistivity_times_mean_free_path_1e-16_ohm_m2": 21.5, "lowest_plasma_frequency_eV": 1.95, "highest_plasma_frequency_eV": 3.11, "resistivity_times_mean_free_path_along_best_axis_1e-16_ohm_m2": 16.5, "resistivity_times_mean_free_path_along_worst_axis_1e-16_ohm_m2": 40.9}, "ground_state": {"method": "r²SCAN", "program": "dft", "energy_above_hull_meV_per_atom": 71, "magnetic_order": "antiferromagnetic"}, "notes_on_the_results": {"notes": ["The plasma frequency is 3.11 eV along a, 2.78 along c and 1.95 along b, with a root mean square of 2.66. On their own k-mesh, these sums have 0.57 states per eV and atom at the Fermi level.", "The resistivity times λ is 16.5 × 10⁻¹⁶ Ω m² along a, 18.4 along c and 40.9 along b, with a harmonic mean of 21.5.", "The remaining notes are on the crystal's structure and ground state.", "The crystal's relaxation began in space group C2/m with 6 atoms in the primitive cell, and ended within 0.03 Å of the higher symmetry of space group Cmcm.", "Another structure of this formula, one built by analogy with a form of HfMnAl, in space group Amm2, lies 36 meV per atom below the crystal."]}, "run_times": {"this_property": ["r²SCAN single point with band energies, 5 runs (12 atoms, 432 k-points, spin-polarised): from 17 s (bands at 272 k-points) to 1.9 min (bands at 320 k-points) on 16 vCPUs, summing to 3.6 min.", "BoltzTraP2, band interpolation and Boltzmann transport, 3 runs (12 atoms, 16 bands): from 3 s (104 irreducible k-points) to 5 s (726 irreducible k-points) on 4 vCPUs (AMD EPYC), summing to 11 s.", "Together these used 59 vCPU-minutes."]}}